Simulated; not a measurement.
{"formula": "Ba2CoTiO6", "space_group": "C2/m", "property": "altermagnetism and spin splitting", "method": {"name": "r²SCAN+U (U = 2.3 eV on Co and 1.4 eV on Ti)", "program": "dft", "known_error": "Its classing of a given order agreed with a second analysis for all 137 antiferromagnets in our tests, so it is as sure as the calculated order and structure."}, "notes": ["These values belong to the calculated collinear order, which may well not be the real one, and another order would have others.", "The remaining notes are on the crystal's structure and ground state.", "In our tests on oxides, the gap in r²SCAN with a U missed measured ones by 0.5 eV on average, and was about as often too wide as too narrow.", "r²SCAN+U can choose the wrong magnetic order, or give one to a crystal that really has none.", "With a U, an order of the d orbitals can distort a crystal far more than it really does."], "values": {"is_altermagnet": false, "largest_spin_moment_within_a_sphere_μB": 3.0}, "structure": {"cell": {"a": 9.868, "b": 5.779, "c": 9.997, "beta": 110.73}, "sites": [["Ba", "4i", 0.1274, 0, 0.388], ["Ba", "4i", 0.2883, 0, 0.8565], ["Co", "2a", 0, 0, 0], ["Co", "2d", 0, 0.5, 0.5], ["Ti", "4i", 0.4051, 0, 0.2187], ["O", "4i", 0.1973, 0, 0.1265], ["O", "4i", 0.3956, 0, 0.6243], ["O", "8j", 0.0517, 0.2566, 0.8782], ["O", "8j", 0.1168, 0.2795, 0.6207]], "relaxed_in": "r²SCAN+U (U = 2.3 eV on Co and 1.4 eV on Ti)", "starting_structure": "a calculated one from the Alexandria database"}, "ground_state": {"method": "r²SCAN+U", "program": "dft", "energy_above_hull_meV_per_atom": 38, "magnetic_order": "antiferromagnetic", "kind_of_order_is_decided_in_this_method": false}, "notes_on_the_results": {"notes": ["In the calculated order, spins are opposed in all of the Co1–Co2 pairs at 5.65 Å and in all of the Co1–Co1 pairs at 5.72 Å. An element's sites are numbered as they come in the structure. The real crystal's pattern can be another.", "It isn't an altermagnet, since a translation takes one spin's atoms to the other's, which makes the two spins' bands the same at every k-point. None of the orders that were searched is one.", "The remaining notes are on the crystal's structure and ground state.", "The crystal's relaxation began in space group R-3m with 20 atoms in the primitive cell, and didn't keep that symmetry."]}}